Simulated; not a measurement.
{"formula": "BaPtIO6", "space_group": "P312", "property": "relaxed structure and formation energy", "method": {"name": "r²SCAN", "program": "dft", "known_error": "On oxides and halides in our tests, it missed measured formation enthalpies by 0.07 eV per atom and volumes by 1% on average. Its competing phases and elements may have used any of our builds. Put on one zero, their energies agreed within 0.13 meV per atom in nine of ten, but about one magnetic run in fifty ended in another state."}, "notes": ["A learned potential took the relaxation's first steps, and DFT finished it. No distortion of lower symmetry was looked for, except any that an order of spins or orbitals brings, so the crystal may be unstable against one.", "The values with spin–orbit coupling rest on a further run, with no atom moved and the spins started along c. All the others leave it out.", "In our tests the cohesive energies of 22 transition metals missed by 0.4 eV per atom on average, and a compound carries its elements' errors in proportion.", "The formation energy is relative to bcc Ba, fcc Pt, solid I₂ and O₂ molecules.", "Our list of phases has no other structure of this formula, so none was compared.", "Its gap is called direct or indirect in the zone of the magnetic cell, which is twice as large as the crystal's primitive cell and folds its bands.", "Its two gaps alone don't show whether spin–orbit coupling has inverted the bands.", "With spin–orbit coupling a gap in r²SCAN is usually too narrow, unless the bands are inverted, so it needn't be nearer the real one than the gap without.", "r²SCAN can choose the wrong magnetic order, or give one to a crystal that really has none."], "caution": "Some of these results are doubtful; see the notes after them.", "values": {"formation_energy_eV_per_atom": -1.069, "energy_above_hull_meV_per_atom": 114, "cohesive_energy_eV_per_atom": 3.96, "band_gap_eV": 0.53, "gap_is_direct": false, "least_direct_gap_eV": 0.59, "density_g_per_cm3": 6.38, "volume_Å3_per_atom": 16.06, "magnetic_order": "antiferromagnetic", "kind_of_order_is_decided_in_this_method": true, "net_moment_μB_per_formula_unit": 0.0, "formation_energy_with_spin_orbit_eV_per_atom": -1.072, "band_gap_with_spin_orbit_eV": 0.34, "dimensions_of_bonding": 3, "is_polar": false, "nearest_neighbours_Å": {"Pt–O": 2.01, "I–O": 2.03, "Ba–O": 2.69}, "neighbours": {"Ba": "6 O at 2.69 Å [BaO₆ octahedron, angles 80 to 101°]", "Pt": "6 O at 2.01 Å [PtO₆ octahedron, angles 81 to 95°]", "I": "6 O at 2.03 Å [IO₆ octahedron, angles 80 to 95°]", "O": "1 Pt at 2.01 Å, 1 I at 2.03 Å (Pt–O–I 100°) and 1 Ba at 2.69 Å"}, "lowest_mixture_of_other_formulas": [{"formula": "Ba(IO3)2", "space_group": "C2/c", "share_of_atoms": 0.375, "formation_energy_eV_per_atom": -1.139, "structure_is_from": "the Materials Project"}, {"formula": "PtO2", "space_group": "Pnnm", "share_of_atoms": 0.333, "formation_energy_eV_per_atom": -0.625, "structure_is_from": "the Materials Project"}, {"formula": "Ba5I2O12", "space_group": "Pnma", "share_of_atoms": 0.264, "formation_energy_eV_per_atom": -2.07, "structure_is_from": "the Materials Project"}, {"formula": "O2", "space_group": "C2/m", "share_of_atoms": 0.028, "formation_energy_eV_per_atom": -0.028, "structure_is_from": "the Materials Project"}], "energy_above_that_mixture_meV_per_atom": 114}, "structure": {"cell": {"a": 5.351, "c": 5.828}, "sites": [["Ba", "1a", 0, 0, 0], ["Pt", "1d", "1/3", "2/3", 0.5], ["I", "1f", "2/3", "1/3", 0.5], ["O", "6l", 0.0028, 0.3733, 0.6905]], "relaxed_in": "r²SCAN", "before_relaxation": {"source": "a calculated one from the Alexandria database", "space_group": "P312", "cell": {"a": 5.428, "c": 5.858}, "sites": [["Ba", "1a", 0, 0, 0], ["Pt", "1d", "1/3", "2/3", 0.5], ["I", "1f", "2/3", "1/3", 0.5], ["O", "6l", 0.0027, 0.3749, 0.6919]]}}, "notes_on_the_results": {"notes": ["The hull is built from a list of measured and predicted phases of these elements, in the same method. Most of those were relaxed by a learned potential and then loosely by DFT, which in a few left the potential's cell as it was. Unlike the crystal, the competing phases and elements weren't searched for opposed orders of spins that no one atom holds, which could lower some of them.", "Through its 6 O, Ba shares corners with 6 Pt and 6 I. Through its 6 O, Pt shares edges with 3 I, and corners with 6 Ba. Through its 6 O, I shares edges with 3 Pt, and corners with 6 Ba.", "Each spin is spread over several atoms or lies between them. The spin density's absolute value adds up to 1.09 μB per formula unit, and the moments within atomic spheres, without their signs, to 0.89. The state that counts as parallel spins has a net moment of 1.00 μB per formula unit.", "Where a spin is spread over several atoms, as here, the gap in r²SCAN was typically about half of HSE06's in our tests."]}, "run_times": {"relaxation_and_ground_state": ["The learned potential PET-MAD, first guess at the structure, which DFT may not use (9 atoms): 11 s on 4 vCPUs (Intel Xeon).", "r²SCAN single point, 10 runs: from 9 s (9 atoms, 96 k-points, light settings) to 58 s (9 atoms, 384 k-points, spin-polarised) on 4 vCPUs (Intel Xeon), summing to 4.2 min.", "r²SCAN relaxation (9 atoms, 150 k-points, spin-polarised, 5 steps): 11 s on 16 vCPUs (Intel Xeon).", "r²SCAN single point, 14 runs (spin-polarised): from 12 s (18 atoms, 32 k-points, light settings) to 8.5 min (18 atoms, 192 k-points) on 4 vCPUs (Intel Xeon), summing to 26 min.", "r²SCAN single point with band energies, 4 runs (18 atoms, spin-polarised): from 93 s (48 k-points, bands at 11 k-points) to 2.2 min (196 k-points, bands at 24 k-points) on 4 vCPUs (Intel Xeon), summing to 7.3 min.", "r²SCAN+SOC single point with band energies (18 atoms, 48 k-points, bands at 11 k-points): 3.6 min on 4 vCPUs (Intel Xeon).", "r²SCAN+SOC single point with band energies (18 atoms, 48 k-points, with a search for the band edges over many further k-points): 6.9 min on 16 vCPUs (Intel Xeon).", "Together these used 4.6 vCPU-hours."]}}